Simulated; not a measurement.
{"formula": "HfCo4Sn6", "space_group": "I-42m", "property": "magnetic ground state among collinear orders", "method": {"name": "r²SCAN", "program": "dft", "known_error": "On metals of V to Ni other than oxides and halides in our tests, it told rightly whether a magnet has a net moment or is an antiferromagnet in 82 of 96, made strong magnets' net moments 14% too large on average, and gave moments to 13 of 22 that have no magnetic order. Its competing phases and elements may have used any of our builds. Put on one zero, their energies agreed within 0.13 meV per atom in nine of ten, but about one magnetic run in fifty ended in another state."}, "notes": ["The moments are spins alone, and a site's is that within a sphere whose radius is about 0.4 of its atom's shortest bond.", "The values with spin–orbit coupling rest on a further run, with no atom moved and the spins started along c. All the others leave it out.", "Moments that are too large can reverse the polarisation's sign, as they do in iron.", "r²SCAN puts the magnetic metals Cr, Fe and Co too low in energy beside many of their compounds, so one that has been made can seem unstable, most of all where that element is among its competing phases. r²SCAN puts grey tin, the reference for Sn, about 0.1 eV per atom too far below white tin, the metal (against the real difference in Mehl et al., arXiv:2010.07168). So a metal's formation energy can be about 0.1 eV too high for each Sn atom, as our fit to measured intermetallics also finds, with a wide scatter. That changes its energy above the hull only where elemental Sn is a competing phase.", "In our tests r²SCAN made most magnetic metals' net moments too large, a few by over half. A weak moment can be several times too large, and even a large one may not be real."], "caution": "Some of these results are doubtful; see the notes after them.", "structure": {"cell": {"a": 6.57, "c": 9.32}, "sites": [["Hf", "2a", 0, 0, 0], ["Co", "8i", 0.1847, 0.1847, 0.4316], ["Sn", "4c", 0, 0.5, 0], ["Sn", "8i", 0.1623, 0.1623, 0.7124]], "relaxed_in": "r²SCAN", "starting_structure": "a calculated one from the Alexandria database"}, "values": {"magnetic_order": "ferromagnetic", "kind_of_order_is_decided_in_this_method": false, "net_moment_μB_per_formula_unit": 0.72, "magnetisation_T": 0.042, "site_moments_μB": {"Co": 0.22}, "spin_polarisation_at_fermi_level_percent": -10, "with_spin_orbit": {"sizes_of_spin_moments_μB": {"Co": 0.24}, "net_spin_moment_μB_per_formula_unit": 0.78}, "without_it_on_the_same_k_points": {"sizes_of_spin_moments_μB": {"Co": 0.24}, "net_spin_moment_μB_per_formula_unit": 0.79}, "list_of_orders": [{"order": "parallel spins", "energy_meV_per_magnetic_atom": 0}, {"order": "no moments", "energy_meV_per_magnetic_atom": 1.9}]}, "ground_state": {"method": "r²SCAN", "program": "dft", "energy_above_hull_meV_per_atom": 165}, "notes_on_the_results": {"notes": ["By their coarse meshes of k-points, the list's energies can be several meV off.", "The polarisation is averaged over about 0.1 eV, and is negative since it favours the minority spin.", "The magnetic order is undecided, since the lowest states are too close to rank with confidence. One of them has no moments, and the values are for another. DFT often gives a metal weak moments that the real one lacks, so this one's may not be real.", "This is the lowest state found from nine collinear starts. The list's distances and energies, per Co, are from rougher runs with fewer k-points, on the structure relaxed from parallel spins. With the full k-points, and relaxed only where that promised a gain, the best other state lies 2.4 meV per Co higher."]}}